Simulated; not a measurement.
{"formula": "Ti3Ge", "space_group": "Pmmn", "property": "altermagnetism and spin splitting", "method": {"name": "r²SCAN", "program": "The DFT code and BoltzTraP2 26.3.1", "known_error": "Its classing of a given order agreed with a second analysis for all 137 antiferromagnets in our tests, and r²SCAN overstated the largest splitting by 40% in the one metal that we set against photoemission (Yang et al., arXiv:2405.12575)."}, "notes": ["Those differ slightly, which adds to the error of any difference between the runs, and can by itself fail a check."], "caution": "The crystal's structure or ground state is in some doubt; see the notes after the results.", "structure": {"origin_choice": 2, "cell": {"a": 4.533, "b": 5.447, "c": 5.18}, "sites": [["Ti", "2a", 0.25, 0.25, 0.1212], ["Ti", "4e", 0.25, 0.0017, 0.6471], ["Ge", "2b", 0.25, 0.75, 0.1692]], "relaxed_in": "r²SCAN", "starting_structure": "a calculated one from the Open Quantum Materials Database"}, "values": {"is_altermagnet": true, "largest_spin_moment_within_a_sphere_μB": 0.45, "wave_type": "d", "mean_splitting_in_the_top_1_eV_of_filled_states_eV": 0.05, "mean_splitting_in_the_bottom_1_eV_of_empty_states_eV": 0.049, "largest_splitting_in_those_filled_states_eV": 0.319, "largest_spin_polarisation_of_a_current_percent": 7, "is_clearly_below_other_sorts_of_order": false, "best_other_order_less_best_altermagnet_meV_per_magnetic_atom": 0.3}, "ground_state": {"method": "r²SCAN", "program": "dft", "energy_above_hull_meV_per_atom": 66, "magnetic_order": "antiferromagnetic", "kind_of_order_is_decided_in_this_method": false}, "notes_on_the_results": {"notes": ["In the calculated order, spins are opposed in all of the Ti2–Ti2 pairs at 2.70 Å and in 1/3 at 2.74 Å. An element's sites are numbered as they come in the structure. The real crystal's pattern can be another.", "It is an altermagnet, of d-wave type. No translation or inversion takes one spin's atoms to the other's, but a twofold rotation does. So the two spins' bands are split, with a sign that changes across two surfaces through Γ. Of the orders that were searched, the best that isn't an altermagnet lies within 4 meV per magnetic atom of it, which is too close to rank. An order that alternates from cell to cell is no altermagnet. For each of the 7 distinct ways to double the cell, the one that is most like this order was also run, with no atom moved from this order's own relaxed structure. The lowest of those, which alternates across the (010) planes, lies within 4 meV per magnetic atom of it, which is too close to rank. The energy that is given for the best other order counts the lowest of the doubled cells too.", "The splittings leave out spin–orbit coupling, and are between each band and the same band of the other spin at its k-point. A mean splitting is over a mesh of 1,009 k-points that is skewed to keep off the planes where symmetry allows no splitting. The largest splitting found in the top 1 eV of the filled states is 0.32 eV, between −0.38 and −0.06 eV from the Fermi level, at a point near k = (0, 0.37, 0.39). Bands are paired in order of energy, which understates a splitting where they cross. By BoltzTraP2, at 300 K and with one relaxation time for both spins, a current is polarised by up to 7%, one way roughly along [0 3 2] and the other way roughly along [0 3 −2]. Here k is in the reciprocal axes of the conventional cell.", "The remaining notes are on the crystal's structure and ground state.", "Another structure of this formula, one built by analogy in space group P4_2/n, lies 60 meV per atom below the crystal.", "Another structure of this formula, one from the Materials Project in space group I-4, lies 50 meV per atom below the crystal.", "The magnetic order is undecided, since the lowest states are too close to rank with confidence. Only some starts reach its moments, and DFT often gives such a metal moments that the real one lacks, so this one's may not be real."]}, "run_times": {"this_property": ["r²SCAN single point with band energies (8 atoms, 672 k-points, bands at 504 k-points, spin-polarised): 32 s on 16 vCPUs (AMD EPYC).", "BoltzTraP2, band interpolation and Boltzmann transport for one spin (8 atoms, 8 bands, 438 irreducible k-points): 4 s on 16 vCPUs (AMD EPYC).", "r²SCAN single point, 12 runs (spin-polarised): from 13 s (8 atoms, 384 k-points) to 58 s (16 atoms, 192 k-points) on 16 vCPUs (AMD EPYC), summing to 7.8 min.", "r²SCAN single point, 2 runs (16 atoms, 192 k-points, spin-polarised): 2.0 to 2.3 min each on 16 vCPUs (AMD EPYC).", "Together these used 3.4 vCPU-hours."]}}